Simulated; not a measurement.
{"formula": "BaCaMgBr6", "space_group": "P-31c", "property": "effective masses", "method": {"name": "r²SCAN+rVV10 without spin–orbit coupling or phonons, as the bare bands' conductivity masses, averaged over each edge's carriers at 300 K", "program": "The DFT code and BoltzTraP2 26.3.1", "known_error": "We have no test on bands as narrow as its holes', whose masses depend strongly on the functional, and whose real carriers often hop as small polarons, while in our tests the electrons' masses of 12 semiconductors were 8% off HSE06's."}, "notes": ["A carrier's mass is the harmonic mean over directions.", "The distance to the next band is the least at one k-point, among the states within 0.1 eV of the edge.", "Coordinates of k are in the reciprocal axes of the conventional cell.", "The remaining notes are on the crystal's structure and ground state.", "The gap of a halide in r²SCAN+rVV10 is typically 25 to 35% too narrow, by our tests."], "caution": "Some of these results are doubtful; see the notes after them.", "values": {"electron_mass_mₑ": 0.41, "electron_masses_by_direction_mₑ": {"in the ab plane": 0.4, "along c": 0.45}, "electron_density_of_states_mass_mₑ": 0.4, "effective_density_of_conduction_states_at_300_K_per_cm3": 6.5e+18, "conduction_bottom_at": "Γ", "distance_to_the_next_conduction_band_eV": 0.48, "hole_mass_mₑ": 3.7, "hole_masses_by_direction_mₑ": {"in the ab plane": 14, "along c": 1.5}, "hole_density_of_states_mass_mₑ": 9.7, "effective_density_of_valence_states_at_300_K_per_cm3": 7.6e+20, "valence_top_at": "near k = (0.22, 0.11, 0)", "distance_to_the_next_valence_band_eV": 0.0}, "structure": {"cell": {"a": 7.192, "c": 13.591}, "sites": [["Ba", "2b", 0, 0, 0], ["Ca", "2c", "1/3", "2/3", 0.25], ["Mg", "2d", "2/3", "1/3", 0.25], ["Br", "12i", 0.0204, 0.3768, 0.6344]], "relaxed_in": "r²SCAN+rVV10", "starting_structure": "a calculated one from the Alexandria database"}, "ground_state": {"method": "r²SCAN+rVV10", "program": "dft", "energy_above_hull_meV_per_atom": 52, "magnetic_order": "none"}, "notes_on_the_results": {"notes": ["With spin–orbit coupling the valence top is at Γ, so the holes' masses may differ from these."]}, "run_times": {"this_property": ["r²SCAN+rVV10 single point with band energies, 5 runs (18 atoms, 32 k-points): from 11 s (bands at 115 k-points) to 60 s (bands at 320 k-points) on 16 vCPUs (Intel Xeon), summing to 2.5 min.", "r²SCAN+rVV10 single point with band energies, 2 runs (18 atoms, 32 k-points): 9 s (bands at 1 k-point) and 16 s (bands at 6 k-points) on 4 vCPUs (Intel Xeon).", "BoltzTraP2, band interpolation and Boltzmann transport (18 atoms, 12 bands, 364 irreducible k-points): 10 s on 4 vCPUs (Intel Xeon).", "Together these used 42 vCPU-minutes."]}}